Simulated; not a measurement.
{"capacitor": "A film of wurtzite Ga₀.₆₇Sc₀.₃₃N (0001), 8 cation planes thick, at the polar bulk's lattice, between Ti(0001) electrodes", "model": "It's a periodic stack at 0 K, which starts as one domain with abrupt, coherent interfaces, though the search may move their outermost anions. One slab of the electrode joins the film's top to the next image's bottom, which shorts the capacitor. The cell's area is 28.4 Å², each plane has 3 of the film's cations, and the electrodes are strained onto it. The alloy is one ordered arrangement, with the same composition in every layer, and its rarer cations in zigzag chains of neighbours across the film, so its gap can differ from a random alloy's. Unless a change is named, the film starts stoichiometric, in whole bilayers. Polarisation is counted from the flat, layered form's, so it points to the metal-polar face.", "method": "Plane-wave PAW DFT in VASP 6.6.1 at 520 eV, with 5 irreducible k-points, Gaussian smearing of 0.15 eV and no spin. For each face the learned potential PET-MAD proposed structures, from a basin-hopping search of the registry and the outermost atoms' places, at one orientation of the electrode. Where it found several low ones, they were ranked by three DFT steps each, in a film of 6 cation planes whose middle was held as in the bulk. The whole stack's atoms and its third cell vector were then relaxed in r²SCAN+rVV10, with PET-MAD proposing the steps. Every other method is a single point on that structure. A barrier is the distance from the Fermi level to the film's band edge, extrapolated to its outermost cations along the straight line of the electrostatic potential at its middle's atoms, whose slope is the field. In a polar (001) fluorite that line is fitted with a tail from each face, which falls to 31% a plane, so its field is the one that the middle would have without the faces' distortions. r²SCAN+rVV10's edges are those of a crystal that repeats the film's middle, on a Γ-centred mesh and without spin–orbit coupling. Each other method's edges are those, moved by its difference from r²SCAN+rVV10 in the bulk. r²SCAN+rVV10, PBEsol, LDA and RPBE, whose gaps are too small, are each self-consistent in the whole stack. The values with HSE06's edges keep r²SCAN+rVV10's potential and Fermi level in the stack. The polarisation is the Berry phase of the crystal that repeats the middle, and the displacement field adds the electrons' response to the film's field, by PBEsol's optical permittivity. A layer's offset is null where it lacks a fifth or more of the bulk's anions. A contact is a pair within 1.2 times the sum of its covalent radii, and isn't a bond where anions lie between two metals.", "known_errors": "These ideal interfaces miss our marks against measured ones, which are rough, oxidised and full of defects. Our 52 barriers with HSE06's edges are a mean of 0.6 eV (28%) off, counting three that we couldn't calculate as wholly wrong, and their changes between electrodes 0.47 eV (94%), with 71% of signs right. In GaN the Fermi level always came out too near the valence band, by up to 1.2 eV. In our own tests, HSE06 in the whole stack differed from its edges alone by a mean of 0.15 eV, and by up to 0.7 (25%). An electrode twice as thick moved two stacks' barriers by up to 0.07 eV (3%), and Quantum ESPRESSO matched VASP's PBEsol barriers to a mean of 0.01 eV (under 1%). The barriers' changes on switching also miss our mark. Eight are a mean of 0.7 eV (130%) from measured ones, which is worse than guessing no change. SrRuO₃'s screening length on BaTiO₃ is 2.1 and 3.4 times two measured ones. An electrode twice as thick moved two stacks' changes by 0.05 eV (14 and 10%). Faces of nearly the same energy can have very different barriers, and the search can miss a lower one. Between HfO₂, Hf₀.₅Zr₀.₅O₂ and ZrO₂ on one electrode, beyond the usual shift between those films, 30% of the barriers differed by over 0.25 eV (14% of their mean), and the worst by 2.5 eV, which can reverse the change on switching. So such a difference may come from the face that was found, and not from the film or electrode.", "doubts": ["Some of these results are doubtful; see the notes after them."], "the_film's_bulk": {"lattice": "stress-free", "atoms_in_its_cell": 12, "that_cell's_r²SCAN+rVV10_edges_A": [5.725, 5.725, 5.174], "angles_deg": [90.0, 90.0, 120.0], "gaps_eV": {"r²SCAN+rVV10": 3.49, "PBEsol": 3.05, "LDA": 3.09, "RPBE": 3.19, "HSE06": 4.32}, "the_polar_phase's_r²SCAN+rVV10_polarisation_across_the_film_uC_per_cm2": 114.9, "its_PBEsol_optical_permittivity": 6.32}, "the_electrodes": {"crystal": "hcp Ti", "face": "Ti(0001)", "r²SCAN+rVV10_bulk_a_b_c_A": [2.927, 2.927, 4.626], "principal_strains_to_fit_the_film_percent": [-2.2, -2.2], "atomic_planes": 6, "atoms_in_its_first_plane": {"Ti": 4}}, "polarised_upwards": {"outcome": "It stays polar, with 103% of the bulk's polarisation across its middle.", "between_the_outermost_cation_planes_A": 18.74, "barriers_at_the_bottom_and_top_eV": {"HSE06's edges on r²SCAN+rVV10's line-up": {"for_electrons": [1.33, 1.94], "for_holes": [2.99, 2.38]}, "r²SCAN+rVV10": {"for_electrons": [1.0, 1.61], "for_holes": [2.48, 1.88]}, "PBEsol": {"for_electrons": [0.81, 1.35], "for_holes": [2.24, 1.69]}, "LDA": {"for_electrons": [0.86, 1.4], "for_holes": [2.23, 1.69]}, "RPBE": {"for_electrons": [0.9, 1.44], "for_holes": [2.29, 1.74]}, "PBEsol_on_a_finer_k-mesh": {"for_electrons": [0.8, 1.35], "for_holes": [2.25, 1.7]}}, "r²SCAN+rVV10_in_the_middle": {"upward_polarisation_of_its_structure_at_no_field_uC_per_cm2": 118.9, "upward_displacement_field_uC_per_cm2": 120.7, "strain_across_the_film_percent": 0.1}, "r²SCAN+rVV10_structure": {"formula": "N24Sc8Ga16Ti24", "cell_A": [[5.725, 0.0, 0.0], [-2.862, 4.958, 0.0], [-2.399, -0.143, 35.32]]}}, "notes_on_the_results": {"doubts": ["In this stack, the bottom electrode's plane 3, counted from the film, slid over the next by 0.8 Å, out of its crystal's stacking.", "In this stack, the bottom electrode's planes 1 and 2, counted from the film, rearranged, with atoms up to 0.5 Å (rms) from its crystal's sites.", "In this stack, the top electrode's plane 3, counted from the film, slid over the next by 0.8 Å, out of its crystal's stacking.", "In this stack, the top electrode's plane 1, counted from the film, rearranged, with atoms 1.5 Å (rms) from its crystal's sites.", "In this stack, the bottom face reacted in the search and isn't abrupt, as the electrode took 3 of the film's N in each cell, against 3 of its cations in a plane.", "In this stack, the top face reacted in the search and isn't abrupt, as the electrode took 2 of the film's N in each cell, against 3 of its cations in a plane."]}, "run_times": ["r²SCAN+rVV10 relaxation of the film's bulk crystal in VASP (12 atoms): 2,626 s on 32 vCPUs (AMD EPYC).", "r²SCAN+rVV10, PBEsol, LDA, RPBE, TASK band edges of the film's bulk crystal in VASP (12 atoms): 239 s on 32 vCPUs (AMD EPYC).", "HSE06 band edges of the film's bulk crystal in VASP (12 atoms): 3,749 s on 32 vCPUs (AMD EPYC).", "r²SCAN+rVV10 Berry phases and PBEsol optical permittivity of the film's bulk crystal in VASP (12 atoms): 886 s on 32 vCPUs (AMD EPYC).", "r²SCAN+rVV10 relaxation of an electrode's bulk crystal in VASP (2 atoms): 327 s on 16 vCPUs (AMD EPYC).", "search for an interface's structure with the learned potential PET-MAD, 2 runs (48 atoms): 254 to 267 s each on 32 vCPUs (AMD EPYC, Intel Xeon).", "first relaxation of a capacitor with the learned potential PET-MAD, 6 runs (60 to 72 atoms): 15 to 22 s each on 8 vCPUs (AMD EPYC, Intel Xeon).", "r²SCAN+rVV10 relaxation of a capacitor in VASP, with steps from PET-MAD, 6 runs (60 to 72 atoms): 1,881 to 3,776 s each on 32 vCPUs (AMD EPYC, Intel Xeon).", "r²SCAN+rVV10 single point of a capacitor in VASP, with Bader charges by critic2 (72 atoms): 972 s on 32 vCPUs (Intel Xeon).", "PBEsol, LDA, RPBE single points of a capacitor in VASP (72 atoms): 1,039 s on 32 vCPUs (AMD EPYC).", "PBEsol single point of a capacitor in VASP (72 atoms): 1,011 s on 32 vCPUs (AMD EPYC).", "r²SCAN+rVV10 single point of a capacitor with spin in VASP (72 atoms): 3,790 s on 32 vCPUs (AMD EPYC).", "r²SCAN+rVV10 band edges and Berry phase of a crystal that repeats the film's middle in VASP (12 atoms): 77 s on 32 vCPUs (Intel Xeon)."]}